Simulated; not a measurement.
{"formula": "Ba2ZnO3", "space_group": "C2/c", "property": "electric field gradients and quadrupole couplings", "method": {"name": "r²SCAN", "program": "dft", "known_error": "In our tests on 74 crystals, 83 quadrupole couplings of various elements lay typically 10% from the measured ones, and within 25% four times in five, though small ones can be far off."}, "notes": ["The gradients are for atoms at rest. Vzz is the tensor's principal value of largest size. A coupling is the size of eQVzz/h, for the isotope's tabulated quadrupole moment Q (Stone, IAEA, INDC(NDS)-0833, 2021). A site's number counts its element's sites in the structure's order.", "The remaining notes are on the crystal's structure and ground state.", "A crystal with this formula and space group has been made, but this one began from another, predicted structure, and needn't have the same arrangement of atoms.", "The gap in r²SCAN is typically 20 to 30% too narrow, by our tests."], "caution": "Some of these results are doubtful; see the notes after them.", "structure": {"cell": {"a": 10.648, "b": 6.598, "c": 6.818, "beta": 112.9}, "sites": [["Ba", "8f", 0.1628, 0.1643, 0.1909], ["Zn", "4e", 0, 0.6003, 0.25], ["O", "4e", 0, 0.8922, 0.25], ["O", "8f", 0.1588, 0.4783, 0.447]], "relaxed_in": "r²SCAN", "starting_structure": "a calculated one from the Alexandria database"}, "values": {"sites": {"Ba": {"Vzz_1e21_V_per_m2": -9.73, "asymmetry": 0.94, "isotope": "137Ba", "quadrupole_coupling_size_MHz": 55.5, "highest_NQR_line_MHz": 31.6}, "Zn": {"Vzz_1e21_V_per_m2": 18.8, "asymmetry": 0.19, "Vzz_axis": "at 89° to its shortest bond (to O)", "isotope": "67Zn", "quadrupole_coupling_size_MHz": 55.4, "highest_NQR_line_MHz": 16.5}, "O1": {"Vzz_1e21_V_per_m2": 4.53, "asymmetry": 0.46, "isotope": "17O", "quadrupole_coupling_size_MHz": 2.81, "highest_NQR_line_MHz": 0.811}, "O2": {"Vzz_1e21_V_per_m2": 4.92, "asymmetry": 0.4, "isotope": "17O", "quadrupole_coupling_size_MHz": 3.04, "highest_NQR_line_MHz": 0.887}}}, "ground_state": {"method": "r²SCAN", "program": "dft", "energy_above_hull_meV_per_atom": 48, "magnetic_order": "none"}, "notes_on_the_results": {"notes": ["Where the asymmetry is near 1, Vzz's sign and axis say little.", "The remaining notes are on the crystal's structure and ground state.", "The crystal lies 48 meV per atom above another structure of this formula, a measured one (COD 2002534) in space group C2/c too but with its atoms arranged differently."]}, "run_times": {"this_property": ["r²SCAN single point with electric field gradients (12 atoms, 180 k-points): 17 s on 4 vCPUs (AMD EPYC)."]}}